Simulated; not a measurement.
{"formula": "MnPd2Au", "space_group": "P4/mmm", "property": "relaxed structure and formation energy", "method": {"name": "r²SCAN", "program": "dft", "known_error": "On magnetic metals in our tests, it missed measured formation enthalpies by 0.08 eV per atom and volumes by 2% on average. Its competing phases and elements may have used any of our builds. Put on one zero, their energies agreed within 0.13 meV per atom in nine of ten, but about one magnetic run in fifty ended in another state."}, "notes": ["A learned potential took the relaxation's first steps, and DFT finished it. No distortion of lower symmetry was looked for, except any that an order of spins or orbitals brings, so the crystal may be unstable against one.", "The values with spin–orbit coupling rest on a further run, with no atom moved and the spins started along c. All the others leave it out.", "The hull is built from a list of measured and predicted phases of these elements, in the same method. Most of those were relaxed by a learned potential and then loosely by DFT, which in a few left the potential's cell as it was.", "In our tests the cohesive energies of 22 transition metals missed by 0.4 eV per atom on average, and a compound carries its elements' errors in proportion.", "The states at the Fermi level are averaged over about 0.1 eV.", "The formation energy is relative to antiferromagnetic δ-Mn (lower in r²SCAN than its usual form), fcc Pd (ferromagnetic in r²SCAN, unlike the real metal; the moments lower that metal by about 10 meV per Pd atom) and fcc Au.", "r²SCAN can give a metal moments that are too large, or that the real one lacks, and can choose the wrong order."], "values": {"formation_energy_eV_per_atom": -0.409, "energy_above_hull_meV_per_atom": 0, "cohesive_energy_eV_per_atom": 4.12, "band_gap_eV": 0.0, "states_at_fermi_level_per_eV_per_atom": 0.31, "unenhanced_sommerfeld_coefficient_mJ_per_K2_per_mol_of_atoms": 0.73, "density_g_per_cm3": 12.47, "volume_Å3_per_atom": 15.48, "magnetic_order": "ferromagnetic", "kind_of_order_is_decided_in_this_method": true, "net_moment_μB_per_formula_unit": 4.57, "formation_energy_with_spin_orbit_eV_per_atom": -0.416, "band_gap_with_spin_orbit_eV": 0.0, "states_at_fermi_level_with_spin_orbit_per_eV_per_atom": 0.33, "dimensions_of_bonding": 3, "is_polar": false, "nearest_neighbours_Å": {"Mn–Pd": 2.78, "Pd–Au": 2.78}, "neighbours": {"Mn": "8 Pd at 2.78 Å and 4 Au at 2.83 Å [cuboctahedron]", "Pd": "4 Mn at 2.78 Å, 4 Au at 2.78 Å and 4 Pd at 2.83 Å [cuboctahedron]", "Au": "8 Pd at 2.78 Å and 4 Mn at 2.83 Å [cuboctahedron]"}, "shortest_distances_of_other_pairs_Å": {"Mn–Mn": 3.85, "Au–Au": 3.85}, "lowest_mixture_of_other_formulas": [{"formula": "Mn2Pd3Au3", "space_group": "Cmmm", "share_of_atoms": 0.5, "formation_energy_eV_per_atom": -0.396, "structure_is_from": "our own calculations"}, {"formula": "Mn2Pd5Au", "space_group": "Pbam", "share_of_atoms": 0.5, "formation_energy_eV_per_atom": -0.381, "structure_is_from": "OQMD"}], "energy_above_that_mixture_meV_per_atom": -20}, "structure": {"cell": {"a": 4.009, "c": 3.852}, "sites": [["Mn", "1a", 0, 0, 0], ["Pd", "2e", 0, 0.5, 0.5], ["Au", "1c", 0.5, 0.5, 0]], "relaxed_in": "r²SCAN", "before_relaxation": {"source": "a calculated one from the Alexandria database", "space_group": "P4/mmm", "cell": {"a": 4.021, "c": 3.896}, "sites": [["Mn", "1a", 0, 0, 0], ["Pd", "2e", 0, 0.5, 0.5], ["Au", "1c", 0.5, 0.5, 0]]}}, "notes_on_the_results": {"notes": ["Another structure of this formula, one from the Materials Project in space group Fm-3m, lies 65 meV per atom above the crystal.", "The relaxed crystal is itself among the listed phases, one from Alexandria."]}, "run_times": {"relaxation_and_ground_state": ["The learned potential PET-OMat, first guess at the structure, which DFT may not use (4 atoms): 8 s on 4 vCPUs (Intel Xeon).", "r²SCAN single point, 10 runs (spin-polarised): from 6 s (4 atoms, 128 k-points) to 19 s (8 atoms, 360 k-points, light settings) on 4 vCPUs (AMD EPYC), summing to 1.9 min.", "r²SCAN single point, 2 runs (spin-polarised): 20 s (16 atoms, 192 k-points, light settings) and 28 s (8 atoms, 1,728 k-points) on 16 vCPUs (AMD EPYC).", "r²SCAN relaxation (4 atoms, 588 k-points, spin-polarised, 4 steps): 16 s on 4 vCPUs (AMD EPYC).", "r²SCAN relaxation, 2 runs (4 atoms, spin-polarised, 5 steps): 18 s (3,456 k-points) and 21 s (3,528 k-points) on 16 vCPUs (AMD EPYC).", "r²SCAN single point (8 atoms, 672 k-points, spin-polarised): 96 s on 16 vCPUs (AMD EPYC).", "r²SCAN single point with band energies (4 atoms, 3,456 k-points, bands at 307 k-points, spin-polarised): 13 s on 16 vCPUs (AMD EPYC).", "r²SCAN single point with density of states (4 atoms, 2,304 k-points, spin-polarised): 30 s on 4 vCPUs (AMD EPYC).", "r²SCAN+SOC single point with density of states (4 atoms, 2,304 k-points): 23 s on 16 vCPUs (AMD EPYC).", "Together these used 70 vCPU-minutes."]}}